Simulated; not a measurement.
{"formula": "Pb6Sb6S17", "space_group": "P2_12_12", "property": "orbital make-up of the electronic states", "method": {"name": "r²SCAN, with Löwdin's projections of the states", "program": "our DFT code", "known_error": "In our tests on 61 crystals, our DFT code and VASP agreed within 0.05 eV on a centre and 1 point on a share nine times in ten, but another choice of orbitals often changes a share by 10 to 60% of itself, and typically moves a centre by 0.1 eV, or by 0.3 for an early metal's d and 0.7 for a metal's p."}, "notes": ["Our DFT code projects the states on free atoms' orbitals, made orthogonal by Löwdin's method, and our own script averages over energy, so counts and shares are approximate.", "A shell's centre is the mean energy of the middle 80% of its filled states, over all its element's atoms, and its marks are the means around their 10% and 90% points. Its count includes its share of the bonds, so a formally empty shell has one too.", "Energies are from the valence-band top, and states are counted down to −17 eV. A shell may have gaps between its marks, so its centre is a mean and needn't be a level. Weight in a distant band can pull a mark far out, and the centre too.", "The shares of the highest filled and the lowest empty state are means over any states that are degenerate with them. Those within 0.3 eV can differ, since a flatter band nearby can outweigh that state.", "The rest of the states lies in shells that aren't named, such as most elements' outer s, or in no orbital, as between the atoms.", "These states are calculated without spin–orbit coupling, which would split Pb 6p and Sb 5p."], "caution": "The crystal's structure or ground state is in some doubt; see the notes after the results.", "values": {"filled_shells": {"Pb 6s": {"electrons_per_atom": 2.0, "centre_eV": -7.09, "lower_mark_eV": -9.4, "upper_mark_eV": -1.6}, "Pb 6p": {"electrons_per_atom": 1.5, "centre_eV": null, "lower_mark_eV": null, "upper_mark_eV": -1.5}, "Sb 5s": {"electrons_per_atom": 1.8, "centre_eV": -8.46, "lower_mark_eV": -13.7, "upper_mark_eV": -1.6}, "Sb 5p": {"electrons_per_atom": 2.4, "centre_eV": null, "lower_mark_eV": null, "upper_mark_eV": -1.6}, "S 3p": {"electrons_per_atom": 4.6, "centre_eV": -2.65, "lower_mark_eV": -6.2, "upper_mark_eV": -0.8}}, "shares_within_0.3_eV_of_the_valence_band_top_percent": {"S 3p": 88, "Pb 6s": 3, "Pb 6p": 3, "Sb 5s": 2, "Sb 5p": 1, "the rest": 3}, "shares_within_0.3_eV_of_the_conduction_band_bottom_percent": {"Sb 5p": 55, "S 3p": 20, "Pb 6p": 7, "Sb 5s": 2, "the rest": 16}, "shares_of_the_highest_filled_state_percent": {"S 3p": 89, "Pb 6s": 3, "Pb 6p": 3, "Sb 5p": 1, "Sb 5s": 1, "the rest": 3}, "shares_of_the_lowest_empty_state_percent": {"Sb 5p": 57, "S 3p": 15, "Pb 6p": 9, "Sb 5s": 1, "the rest": 18}}, "structure": {"cell": {"a": 15.634, "b": 23.186, "c": 4.06}, "sites": [["Pb", "4c", 0.0763, 0.1275, -0.0108], ["Pb", "4c", 0.1939, 0.2925, -0.0041], ["Pb", "4c", 0.1969, 0.9628, 0.9911], ["Sb", "4c", 0.0435, 0.7374, 0.4382], ["Sb", "4c", 0.074, 0.4265, 0.4392], ["Sb", "4c", 0.1745, 0.5989, 0.4896], ["S", "2a", 0, 0, 0.7704], ["S", "4c", 0.0309, 0.3447, 1.0289], ["S", "4c", 0.0426, 0.93, 0.4949], ["S", "4c", 0.1015, 0.2211, 0.4962], ["S", "4c", 0.0867, 0.8064, 0.0094], ["S", "4c", 0.1264, 0.4999, 1.0274], ["S", "4c", 0.1874, 0.0523, 0.4834], ["S", "4c", 0.2168, 0.3833, 0.5068], ["S", "4c", 0.2183, 0.6625, 0.016]], "relaxed_in": "r²SCAN", "starting_structure": "a measured one from the Crystallography Open Database"}, "ground_state": {"method": "r²SCAN", "program": "our DFT code", "energy_above_hull_meV_per_atom": 10, "magnetic_order": "none"}, "notes_on_the_results": {"notes": ["Part of Pb 6p lies far down, among the s bands, which pull its lower mark down to −13.1 eV, and can pull its centre too, which comes out at −4.33 eV, so neither is given as a value.", "Part of Sb 5p lies far down, among the s bands, which pull its lower mark down to −12.0 eV, and can pull its centre too, which comes out at −4.34 eV, so neither is given as a value.", "The remaining notes are on the crystal's structure and ground state.", "Without spin–orbit coupling, a narrow gap in r²SCAN of a compound of Sb, Te, Hg or Tl can be too wide as well as too narrow."]}, "run_times": {"this_property": ["Our DFT code, r²SCAN single point with density of states (58 atoms, 54 k-points, 168-point k-mesh for the density of states): 30 min on 16 vCPUs (Intel Xeon)."]}}